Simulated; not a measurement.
{"formula": "SrSeO4", "space_group": "P2_1/c", "property": "the gap and the moments in a hybrid functional", "method": {"name": "a hybrid functional, starting from the crystal as relaxed in r²SCAN", "program": "dft", "settings": {"hybrid": "PBE0"}, "run_in": "PBE0", "as_run": ["The DFT code calculated the crystal as relaxed in r²SCAN, with no atom moved, in PBE0, which has 25% exact exchange at every range, with the rest of exchange and correlation from PBE."], "in_general": "Bands and any moments are made self-consistent in the hybrid from the ground state's magnetic order, with atoms held and without spin–orbit coupling. The less a crystal screens, the more exact exchange it needs. In our tests against 125 nonmagnetic solids' measured gaps, HSE06 was mostly nearer where PBE0 gave under 5 eV, which averaged 0.5 too wide. PBE0 was nearer above. Beyond 6.5 eV both fell short. The DFT code gives the levels and the moments, and our own scripts find the band edges among them."}, "notes": ["The DFT code calculated the crystal as relaxed in r²SCAN, with no atom moved, in PBE0, which has 25% exact exchange at every range, with the rest of exchange and correlation from PBE."], "values": {"band_gap_by_PBE0_in_eV": 6.72}, "structure": {"cell": {"a": 6.871, "b": 7.355, "c": 8.665, "beta": 127.03}, "sites": [["Sr", "4e", 0.1787, 0.1567, 0.2795], ["Se", "4e", 0.3085, 0.665, 0.1935], ["O", "4e", 0.1165, 0.6621, 0.6148], ["O", "4e", 0.1913, 0.5047, 0.2469], ["O", "4e", 0.3287, 0.6099, 0.0194], ["O", "4e", 0.4108, 0.2152, 0.1241]], "relaxed_in": "r²SCAN", "starting_structure": "a measured one from the Crystallography Open Database"}, "notes_on_the_results": {"notes": ["Band gap (PBE0): 6.72 eV, indirect, from the zone-boundary point k = (0.5, 0, 0) to Γ. The least direct gap is 6.74 eV, at Γ. r²SCAN's own gap is 4.67 eV, and its least direct gap is 4.68 eV. Here k is in the reciprocal axes of the conventional cell."]}, "run_times": {"this_calculation": ["PBE0 single point with band energies (24 atoms, 20 k-points, bands at 6 k-points): 23 s on 16 vCPUs (AMD EPYC)."]}}